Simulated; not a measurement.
{"formula": "Sr4GeTeI2", "space_group": "P2/m", "property": "relaxed structure and formation energy", "method": {"name": "r²SCAN+rVV10", "program": "dft"}, "notes": ["A learned potential took the relaxation's first steps, and DFT finished it. No distortion of lower symmetry was looked for, except any that an order of spins or orbitals brings, so the crystal may be unstable against one.", "The values with spin–orbit coupling rest on a further run, with no atom moved. All the others leave it out.", "The hull is built from a list of measured and predicted phases of these elements, in the same method. Most of those were relaxed by a learned potential and then loosely by DFT, which in a few left the potential's cell as it was.", "A label such as Sr1 counts that element's sites, in the structure's order.", "Our list of phases has no other structure of this formula, so none was compared."], "caution": "Some of these results are doubtful; see the notes after them.", "values": {"formation_energy_eV_per_atom": -1.512, "energy_above_hull_meV_per_atom": 19, "cohesive_energy_eV_per_atom": 3.67, "band_gap_eV": 0.27, "gap_is_direct": true, "least_direct_gap_eV": 0.27, "density_g_per_cm3": 4.4, "volume_Å3_per_atom": 37.95, "magnetic_order": "none", "formation_energy_with_spin_orbit_eV_per_atom": -1.503, "band_gap_with_spin_orbit_eV": 0.26, "least_direct_gap_with_spin_orbit_eV": 0.26, "dimensions_of_bonding": 3, "is_polar": false, "nearest_neighbours_Å": {"Sr–Ge": 3.02, "Sr–Te": 3.28, "Sr–I": 3.46}, "neighbours": {"Sr1": "1 Ge at 3.02 Å, 2 Te at 3.28 Å and 3 I (2 at 3.48 and 1 at 3.72 Å)", "Sr2": "2 Ge at 3.10 Å, 1 Te at 3.31 Å and 3 I (1 at 3.46 and 2 at 3.63 Å)", "Ge": "6 Sr (2 at 3.02 and 4 at 3.10 Å) [octahedron, angles 81 to 99°]", "Te": "6 Sr (4 at 3.28 and 2 at 3.31 Å)", "I1": "6 Sr (2 at 3.46 and 4 at 3.48 Å)", "I2": "6 Sr (4 at 3.63 and 2 at 3.72 Å)"}, "lowest_mixture_of_other_formulas": [{"formula": "Sr3GeI2", "space_group": "Fddd", "share_of_atoms": 0.75, "formation_energy_eV_per_atom": -1.362, "structure_is_by_analogy": true}, {"formula": "SrTe", "space_group": "Fm-3m", "share_of_atoms": 0.25, "formation_energy_eV_per_atom": -2.04, "structure_is_from": "the Materials Project"}], "energy_above_that_mixture_meV_per_atom": 19}, "structure": {"cell": {"a": 8.245, "b": 4.714, "c": 8.273, "beta": 109.26}, "sites": [["Sr", "2m", 0.2387, 0, 0.7904], ["Sr", "2n", 0.2166, 0.5, 0.2056], ["Ge", "1a", 0, 0, 0], ["Te", "1e", 0.5, 0.5, 0], ["I", "1f", 0, 0.5, 0.5], ["I", "1g", 0.5, 0, 0.5]], "relaxed_in": "r²SCAN+rVV10", "before_relaxation": {"source": "a calculated one from the Alexandria database", "space_group": "P2/m", "cell": {"a": 8.34, "b": 4.76, "c": 8.434, "beta": 109.19}, "sites": [["Sr", "2m", 0.2386, 0, 0.7938], ["Sr", "2n", 0.2152, 0.5, 0.2031], ["Ge", "1a", 0, 0, 0], ["Te", "1e", 0.5, 0.5, 0], ["I", "1f", 0, 0.5, 0.5], ["I", "1g", 0.5, 0, 0.5]]}}, "notes_on_the_results": {"notes": ["With a gap as narrow as this crystal's, r²SCAN+rVV10 can put the wrong valley lowest, as it does in Ge.", "Through its 2 Te and 3 I, Sr1 shares edges with 8 Sr, and corners with 9 Sr (Sr–Te/I–Sr 80 to 180°). Through its 1 Te and 3 I, Sr2 shares edges with 5 Sr, and corners with 10 Sr (Sr–Te/I–Sr 80 to 180°). That count leaves out Ge.", "The formation energy is relative to fcc Sr (ferromagnetic in r²SCAN+rVV10, unlike the real metal; the moments lower that metal by about 8 meV per Sr atom), diamond Ge, trigonal Te and solid I₂.", "No moments survive from a start with parallel spins.", "The band gap is direct, at Γ.", "Spin–orbit coupling changes the gap by at most a third, and on average narrows the direct gaps by under a third of the least one, so the bands are taken not to be inverted by it.", "In r²SCAN+rVV10, a gap as narrow as this crystal's is often half the real one, or less."], "on_the_method": {"known_error": "On compounds with a large volume per atom in our tests, it missed measured formation enthalpies by 0.06 eV per atom and volumes by 1.7% on average. Its competing phases and elements may have used any of our builds. Put on one zero, their energies agreed within 0.13 meV per atom in nine of ten, but about one magnetic run in fifty ended in another state."}}, "run_times": {"relaxation_and_ground_state": ["The learned potential PET-MAD, first guess at the structure, which DFT may not use (8 atoms): 13 s on 4 vCPUs (AMD EPYC).", "r²SCAN+rVV10 single point, 4 runs (8 atoms): from 9 s (48 k-points, light settings) to 25 s (32 k-points, spin-polarised) on 4 vCPUs (Intel Xeon), summing to 69 s.", "r²SCAN+rVV10 relaxation, 2 runs (8 atoms): 17 s (120 k-points, 4 steps) and 21 s (54 k-points, 5 steps) on 16 vCPUs (Intel Xeon).", "r²SCAN+rVV10 single point with band energies (8 atoms, 80 k-points, bands at 137 k-points): 19 s on 16 vCPUs (Intel Xeon).", "r²SCAN+rVV10 single point with band energies (8 atoms, 80 k-points, bands at 5 k-points): 25 s on 4 vCPUs (Intel Xeon).", "r²SCAN+rVV10+SOC single point with band energies, 2 runs (8 atoms, 48 k-points): 15 s (bands at 12 k-points) and 25 s (with a search for the band edges over many further k-points) on 16 vCPUs (Intel Xeon).", "Together these used 33 vCPU-minutes."]}}